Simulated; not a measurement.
{"formula": "Ga4As3P", "space_group": "P-43m", "property": "point defect", "of": {"defect": "interstitial P"}, "method": {"name": "HSE06 supercell at one k-point, with the atoms held where r²SCAN left them after a search in PBEsol, and corrected for its size", "program": "VASP 6.6.1, with our DFT code for the band gap and the permittivities, and pydefect 0.10.1 for the correction", "known_error": "This sort of defect wasn't checked systematically, but donors' levels deeper than 0.1 eV were 0.3 eV from measured ones on average, and anion vacancies' 0.5 eV; it binds localised holes less deeply than our study in r²SCAN, by up to 2 eV in the widest gaps."}, "notes": ["Each charge's spin was chosen in PBEsol, at a k-point that splits degenerate levels, so a higher one may be the true one. Only its likeliest places were calculated, so a lower one may have been missed. Only the nearest neighbours are listed, so longer bonds may be left out.", "The remaining notes are on the crystal's structure and ground state.", "The gap in r²SCAN is typically 20 to 30% too narrow, by our tests."], "caution": "Some of these results are doubtful; see the notes after them.", "values": {"host_band_gap_eV": 1.67, "stable_charges": [1, 0, -1], "transition_levels": [{"charges": "+1/0", "above_valence_band_eV": 0.76, "below_conduction_band_eV": 0.91}, {"charges": "0/-1", "above_valence_band_eV": 0.88, "below_conduction_band_eV": 0.79}]}, "structure": {"cell": {"a": 5.611}, "sites": [["Ga", "4e", 0.2457, 0.2457, 0.2457], ["As", "3c", 0, 0.5, 0.5], ["P", "1a", 0, 0, 0]], "relaxed_in": "r²SCAN", "starting_structure": "an ordered model of a disordered alloy, made by putting other elements into a structure from the Materials Project or the Crystallography Open Database and relaxing it with the learned potential PET-OMat"}, "ground_state": {"method": "r²SCAN", "program": "our DFT code", "energy_above_hull_meV_per_atom": 5, "magnetic_order": "none"}, "notes_on_the_results": {"notes": ["Charges from +3 to −3 were calculated, in a supercell of 48 atoms whose images lie 9.7 Å apart. There, at one mean-value k-point, away from Γ, VASP relaxed 25 defect structures with PBEsol, and then, with r²SCAN, the best at each charge that the defect held. A relaxation stops, often at its first step in the second functional, once it is predicted to gain under 4 meV more in the first or 8 meV in the second, and that gain is counted. One that runs out of steps may have up to 50 meV left. The size correction (after Kumagai and Oba) uses a static permittivity of 12.9.", "VASP then ran HSE06 on five of the defect's structures and on the perfect cell, with the atoms held. Those are the states that were stable in r²SCAN or might become so, and the hybrid hasn't tested any other charge. The valence-band top is the perfect cell's highest level, moved by r²SCAN's step from its k-point to the true top, and the gap of 1.7 eV is HSE06's by our DFT code.", "As the Fermi level rises through the gap, the defect's charge goes from +1 to 0, then −1. (+1/0) lies 0.76 eV above the valence-band top and 0.91 eV below the conduction-band bottom. (0/−1) lies 0.88 eV above the valence-band top and 0.79 eV below the conduction-band bottom.", "Counting from the valence-band top, the study from r²SCAN's energies, in the same gap, has (+1/0) unsettled at 0.56 eV; (0/−1) at 0.84 eV. That study's energy at a charge of 0 isn't plain r²SCAN's, whose self-interaction tends to spread a carrier. The trapped hole's energy is taken from its orbital, as calculated in the same structure without that carrier.", "At a charge of −1, it has 1 P at 2.13 Å and 2 Ga at 2.28 Å, and one P atom has moved 1.2 Å away from it. At a charge of 0, with one unpaired electron and 60% of the atoms' spin on two P, it has 1 P at 2.07 Å and 2 Ga at 2.29 to 2.34 Å, and one P atom has moved 1.1 Å away from it. At a charge of +1, it has 1 Ga at 2.23 Å and 2 As at 2.32 Å, and one Ga atom has moved 0.8 Å away from it.", "With self-interaction taken out, the study in r²SCAN traps a hole 0.84 eV from the valence-band top, at a charge of 0. Methods can differ by half an eV or more on such a carrier, even on one structure.", "The charge 0 is stable by only 0.06 eV, which is within this method's error, so it may not be stable at all."]}, "run_times": {"this_property": ["Our DFT code, r²SCAN single point (8 atoms, 54 k-points): 6 s on 4 vCPUs (AMD EPYC).", "Our DFT code, HSE06 single point with band energies (8 atoms, 5×5×5 k-mesh, bands at 2 k-points): 35 s on 16 vCPUs (AMD EPYC).", "Our DFT code, r²SCAN single point with band energies (8 atoms, 5×5×5 k-mesh, bands at 4 k-points): 7 s on 4 vCPUs (AMD EPYC).", "Our DFT code, r²SCAN DFPT Γ-point phonons, permittivity and Born charges with their ground state (8 atoms, 128 k-points, 432-point k-mesh for the density and further k-points of its own for the field's response): 66 s on 16 vCPUs (AMD EPYC).", "pydefect, finite-size charge corrections, 38 runs: 2 to 3 s each on 4 vCPUs, summing to 81 s.", "Its runs, timed or not, include those on the perfect crystal, and the semilocal search for the defect's structures."]}}